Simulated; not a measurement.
{"formula": "NaYBr4", "space_group": "P2/m", "property": "refractive index and optical absorption", "method": {"name": "r²SCAN+rVV10 by independent particles, moved to HSE06's gap, without excitons, local fields, phonons or spin–orbit coupling", "program": "dft", "known_error": "In our tests on 54 crystals with direct gaps over 1.2 eV, it missed the refractive index measured below the gap by 3% on average, while Abbe numbers were about a quarter too high, and absorption near the edge was often only half the measured."}, "notes": ["Local fields would lower the index and the absorption most for light polarised perpendicular to its layers. In our tests on four layered semiconductors, that index less the one within the layers was 0.2 to 0.6 too high, so a large birefringence may be half the real one, and a small one many times too small or of the wrong sign.", "The onsets rest on HSE06's gap, which is too narrow in such halides, and leave out excitons, which lower a real edge and so take back part of that error. In our tests on five, that gap lay from 1.5 eV under the measured edge of absorption to 0.3 above it.", "The remaining notes are on the crystal's structure and ground state.", "The gap of a halide in r²SCAN+rVV10 is typically 25 to 35% too narrow, by our tests."], "caution": "Some of these results are doubtful; see the notes after them.", "values": {"refractive_index_at_long_wavelengths": 1.81, "electronic_permittivity": 3.29, "refractive_index_at_589_nm": 1.85, "refractive_index_at_589_nm_by_polarisation": {"at 31° from a": 1.82, "along b": 1.86, "at 30° from c": 1.89}, "birefringence_at_long_wavelengths": 0.059, "birefringence_at_589_nm": 0.067, "abbe_number": 29, "onset_of_direct_absorption_at_1_per_μm_eV": 4.71, "onset_above_band_gap_eV": 0.31, "onset_of_direct_absorption_at_10_per_μm_eV": 5.55, "direct_absorption_at_589_nm_per_μm": 0, "efficiency_of_an_ideal_solar_cell_0.5_μm_thick_by_direct_absorption_percent": 0.0}, "structure": {"cell": {"a": 6.265, "b": 4.152, "c": 7.248, "beta": 90.91}, "sites": [["Na", "1a", 0, 0, 0], ["Y", "1f", 0, 0.5, 0.5], ["Br", "2m", 0.2536, 0, 0.6553], ["Br", "2n", 0.2449, 0.5, 0.1884]], "relaxed_in": "r²SCAN+rVV10", "starting_structure": "a calculated one from the Alexandria database"}, "ground_state": {"method": "r²SCAN+rVV10", "program": "dft", "energy_above_hull_meV_per_atom": 15, "magnetic_order": "none"}, "notes_on_the_results": {"notes": ["Every transition is moved up by 0.74 eV, which makes the least direct gap 4.40 eV, as in HSE06. That is also its band gap.", "The transition across r²SCAN+rVV10's least direct gap, at Γ, is weak: its Kane energy 2|p|²/m is 0.02 eV, as a mean over polarisations. The first transition at that point whose mean Kane energy is 1 eV or more lies 1.40 eV higher.", "Direct absorption that is under 1 per μm, but can still matter in a thick piece, begins at the least direct gap of 4.40 eV.", "Some polarisation reaches 1 per μm at 4.54 eV, and at 5.55 eV all of them do, a spread of 1.01 eV. The first polarisation lies along b and the last along b, 0° apart. In between, the strongest absorption falls back to 1.6 per μm, at 4.74 eV.", "Up to 11 eV, the mean ε₂, smoothed by 0.1 eV, has peaks of 5.3 at 6.0 eV and 5.4 at 8.3 eV.", "Spin–orbit coupling, which is left out, narrows the least direct gap by 0.13 eV, and may move the onsets by as much."]}, "run_times": {"this_property": ["HSE06 single point with band energies (6 atoms, 45 k-points, bands at 7 k-points): 6 s on 16 vCPUs (AMD EPYC).", "r²SCAN+rVV10 single point with independent-particle optics (6 atoms, 90 k-points, 45-point k-mesh for the optics, 63 bands, k·p interpolation between the k-points): 46 s on 4 vCPUs (Intel Xeon).", "r²SCAN+rVV10 single point with independent-particle optics (6 atoms, 90 k-points, 1 k-point for the optics, 22 empty bands): 24 s on 4 vCPUs (Intel Xeon).", "Together these used 6.3 vCPU-minutes."]}}